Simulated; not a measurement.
{"formula": "Sc3Ga", "space_group": "Immm", "property": "orbital make-up of the electronic states", "method": {"name": "r²SCAN, with Löwdin's projections of the states", "program": "our DFT code", "known_error": "In our tests on 61 crystals, our DFT code and VASP agreed within 0.05 eV on a centre and 1 point on a share nine times in ten, but another choice of orbitals often changes a share by 10 to 60% of itself, and typically moves a centre by 0.1 eV, or by 0.3 for an early metal's d and 0.7 for a metal's p."}, "notes": ["Our DFT code projects the states on free atoms' orbitals, made orthogonal by Löwdin's method, and our own script averages over energy, so counts and shares are approximate.", "A shell's centre is the mean energy of the middle 80% of its filled states, over all its element's atoms, and its marks are the means around their 10% and 90% points. Its count includes its share of the bonds, so a formally empty shell has one too.", "Energies are from the Fermi level, and states are counted down to −17 eV. A shell may have gaps between its marks, so its centre is a mean and needn't be a level. Weight in a distant band can pull a mark far out, and the centre too.", "Densities of states are of both spins, and are converged to about 5%, except beside narrow peaks and in dips. Those at the Fermi level are averaged over about 0.1 eV, so beside a steep edge they take in its tail.", "The rest of the states lies in shells that aren't named, such as most elements' outer s, or in no orbital, as between the atoms. Most metals' empty p shells aren't projected on, so their neighbours' counts and shares take in part of that weight.", "The d shell of Sc is wide enough to take in part of the neighbours' states, so its weight in the filled states and at the Fermi level can be too high."], "caution": "The crystal's structure or ground state is in some doubt; see the notes after the results.", "values": {"filled_shells": {"Sc 3d": {"electrons_per_atom": 1.8, "centre_eV": -1.15, "lower_mark_eV": -3.3, "upper_mark_eV": -0.2}, "Ga 4s": {"electrons_per_atom": 1.3, "centre_eV": -6.48, "lower_mark_eV": -7.5, "upper_mark_eV": -3.7}, "Ga 4p": {"electrons_per_atom": 2.7, "centre_eV": -2.14, "lower_mark_eV": -4.0, "upper_mark_eV": -0.7}}, "states_at_the_fermi_level_per_eV_per_atom": 0.86, "mean_states_per_eV_per_atom_in_ranges_from_the_fermi_level": {"−1.5 to 0 eV": 0.88, "−0.3 to 0 eV": 0.68, "0 to 0.3 eV": 0.96, "0 to 1.5 eV": 1.22}, "shares_at_the_fermi_level_percent": {"Sc 3d": 82, "Ga 4p": 8, "the rest": 10}, "states_at_the_fermi_level_per_eV_per_atom_of_its_element": {"Sc 3d": 0.93, "Ga 4s": 0.005, "Ga 4p": 0.29}}, "structure": {"cell": {"a": 3.506, "b": 4.774, "c": 10.316}, "sites": [["Sc", "2a", 0, 0, 0], ["Sc", "4j", 0.5, 0, 0.2829], ["Ga", "2c", 0.5, 0.5, 0]], "relaxed_in": "r²SCAN", "starting_structure": "a calculated one from the Alexandria database"}, "ground_state": {"method": "r²SCAN", "program": "our DFT code", "energy_above_hull_meV_per_atom": 50, "magnetic_order": "none"}, "notes_on_the_results": {"notes": ["Within 1.5 eV of the Fermi level the density of states, per eV and atom and averaged over about 0.1 eV, is highest (2.14) at +1.40 eV. Within 1.5 eV of the Fermi level it is lowest (0.59) at −1.35 eV.", "The remaining notes are on the crystal's structure and ground state.", "Another structure of this formula, one from the Materials Project in space group P6_3/mmc, lies 23 meV per atom below the crystal."]}, "run_times": {"this_property": ["Our DFT code, r²SCAN single point with density of states (4 atoms, 11×11×11 k-mesh, 20×20×20 k-mesh for the density of states): 13 s on 16 vCPUs (AMD EPYC)."]}}